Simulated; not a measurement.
{"material": "amorphous Ta₅₁Al₄₉ oxide", "nominal_atomic_percent": {"Al": 16.28, "O": 66.78, "Ta": 16.94}, "how_its_cells_were_made": "The learned potential PET-MAD-S 1.6 cooled 6 melts of about 102 atoms (starting temperature 3900 to 4300 K) at 85 to 94 K/ps, with its pressure corrected to DFT's, to 45% of their starting temperature, and then to 300 K in a few ps. VASP, in r²SCAN+rVV10 without spin, then relaxed each glass's atoms and volume at 0 K. Springs kept the hot anions from pairing. So fast a quench leaves more disorder than a real glass has, and the composition may really crystallise or unmix.", "cell": "Number 5 of 6. One cell's values scatter about the glass's.", "atoms_in_the_cell": {"Al": 16, "O": 69, "Ta": 18}, "structure": {"method": "A learned potential's quench, last relaxed in r²SCAN+rVV10 by our DFT code.", "cubic_cell_side_angstrom": 11.223, "positions_angstrom": {"Al": [[1.34, 9.51, 5.32], [11.04, 8.9, 8.27], [10.49, 5.66, 7.31], [2.57, 7.43, 9.76], [6.37, 5.61, 9.01], [9.19, 4.65, 2.33], [5.07, 10.68, 8.63], [9.78, 9.96, 0.16], [4.63, 2.51, 7.92], [9.72, 8.42, 5.96], [5.22, 4.92, 6.06], [5.44, 11.11, 0.33], [0.31, 3.19, 3.29], [7.51, 1.17, 4.16], [5.23, 7.73, 7.75], [0.74, 9.42, 2.01]], "O": [[4.83, 7.84, 3.13], [0.35, 9.83, 0.32], [3.76, 7.49, 8.59], [5.89, 9.48, 7.57], [9.21, 10.07, 4.97], [11.2, 1.51, 2.91], [10.21, 7.41, 7.5], [1.11, 8.29, 9.26], [4.06, 3.6, 6.65], [11.22, 9.35, 6.49], [9.92, 9.92, 9.43], [3.36, 5.52, 5.45], [5.59, 6.05, 4.65], [8.4, 10.89, 7.52], [8.28, 8.97, 0.05], [6.59, 3.91, 5.64], [1.69, 0.69, 10.89], [4.25, 1.12, 0.21], [0.58, 10.02, 3.76], [10.5, 1.23, 8.06], [2.19, 8.11, 4.77], [5.31, 5.23, 1.99], [7.96, 8.3, 6.25], [7.71, 7.9, 3.44], [2.5, 9.62, 2.17], [0.79, 4.54, 2.21], [6.48, 7.42, 9.36], [3.47, 10.46, 9.31], [10.98, 0.91, 5.47], [7.29, 2.48, 2.95], [8.72, 0.55, 2.96], [6.63, 11.13, 4.94], [2.68, 8.68, 11.08], [7.37, 1.19, 9.24], [9.24, 4.86, 6.35], [7.92, 4.9, 9.51], [6.83, 0.45, 1.16], [5.05, 0.89, 7.71], [5.73, 6.0, 7.4], [2.1, 10.9, 6.04], [10.71, 4.73, 8.77], [6.02, 3.46, 8.43], [4.65, 7.3, 0.12], [5.95, 10.18, 10.12], [4.62, 8.09, 6.06], [3.24, 3.72, 0.79], [1.71, 2.42, 7.1], [0.94, 10.64, 8.45], [2.32, 5.99, 10.82], [9.98, 9.63, 2.12], [9.28, 0.47, 0.02], [6.91, 2.87, 0.26], [0.85, 5.21, 6.6], [5.28, 9.52, 1.15], [8.52, 2.04, 5.31], [6.87, 7.1, 1.18], [3.42, 2.68, 9.22], [2.92, 6.6, 1.93], [1.59, 3.35, 4.48], [9.95, 3.88, 3.73], [9.38, 3.49, 1.02], [9.28, 2.61, 9.75], [9.49, 6.31, 1.98], [0.44, 7.64, 2.06], [10.92, 5.71, 11.21], [0.92, 3.13, 10.68], [5.25, 5.02, 10.28], [10.24, 7.49, 4.55], [7.76, 5.04, 3.4]], "Ta": [[2.84, 2.24, 10.87], [10.35, 0.07, 3.89], [9.17, 0.53, 9.15], [9.5, 7.89, 2.93], [1.07, 6.06, 1.22], [1.81, 10.21, 10.08], [0.87, 0.75, 6.97], [8.34, 3.88, 5.08], [10.57, 3.98, 10.41], [7.36, 3.09, 9.71], [2.14, 4.03, 6.07], [6.55, 8.37, 11.02], [6.46, 6.43, 2.98], [3.74, 8.43, 1.53], [7.32, 10.03, 6.33], [4.18, 5.38, 0.49], [8.08, 1.74, 1.37], [3.82, 7.24, 4.73]]}}, "density": {"method": "The volume that VASP's r²SCAN+rVV10 gave after the learned potential's quench.", "known_error": "It was 4% from the measured density (root mean square) in 45 oxide glasses and dense films.", "g_per_cm3": 5.63}, "thermal_conductivity": {"method": "Calculated by the harmonic theory of Allen and Feldman, in r²SCAN+rVV10 without spin, by our plane-wave PAW DFT code. That relaxed the cell's atoms again at its volume, to 0.003 eV/Å, and found its force constants by perturbation theory, at 500 eV and Γ. They were interpolated to 4×4×4 wavevectors, with the long-ranged forces of the Born charges. A mode's diffusivity sums its couplings to the others by the heat flux, and we gave that sum's delta function a Gaussian's standard deviation of 1.2 meV, which is four spacings of the lower half of the modes. The modes have Bose–Einstein statistics, and the structure is frozen at every temperature. Anharmonicity, the long free paths of sound waves, any electrons' heat and a film's interfaces are left out.", "known_error": "It usually reads low, and it failed its check on films. For about 55 bulk oxide glasses at room temperature, it gave a median 0.8 of the measured value, and 0.65 to 1.1 for eight in ten. About a quarter of those were measured as diffusivities, which we multiplied by our own heat capacities. For 19 oxide and nitride films the median was 0.8 too, but that range was 0.5 to 1.6, and it predicted the changes between one laboratory's films no better than assuming none. In–Zn and In–Ga–Zn oxides read 0.45 to 0.75, and no oxide of Hf or Zr could be checked. Other temperatures are nearly unchecked, and the cold values can be much lower still, as Si₃N₄'s was at 100 K.", "at_300_k_w_per_m_k": 0.691, "along_x_y_and_z_at_300_k_w_per_m_k": [0.709, 0.689, 0.673], "by_temperature_w_per_m_k": {"100 K": 0.34, "150 K": 0.47, "200 K": 0.566, "250 K": 0.637, "300 K": 0.691, "400 K": 0.762, "500 K": 0.805, "600 K": 0.832}}, "dielectric_response": {"method": "Perturbation theory in r²SCAN+rVV10 by our DFT code, on a shifted 2×2×2 mesh, with the ions' part from the harmonic modes at Γ. One soft mode can dominate that part in a cell.", "known_error": "These weren't themselves checked against measurements. In 356 oxide cells both constants were a median 2% above those of a method in VASP, whose static constant erred by about 25% against measured oxides. That one was 1.6 to 1.8 times too high for five of nine films with much La or Zr, and only 0.4 to 0.6 of the four highest measured constants, those of Nb₂O₅, SrTa₂O₆, LaLuO₃ and a bismuth borate.", "electronic_dielectric_constant": 3.39, "static_dielectric_constant": 11.8, "mean_born_charges_e": {"Al": 3.07, "O": -2.12, "Ta": 5.39}}, "run_times": ["r²SCAN+rVV10 relaxation, perturbation theory with a field and Allen–Feldman sums in our DFT code (103 atoms): 513 s on 16 vCPUs (AMD EPYC)."]}